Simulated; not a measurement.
{"formula": "SrMnBi2", "space_group": "I4/mmm", "property": "plasma frequency and Fermi velocity", "method": {"name": "r²SCAN+rVV10", "program": "The DFT code and BoltzTraP2 26.3.1", "known_error": "In our tests on 28 metals, its plasma frequencies missed the measured ones by 13% in the median and were mostly too high, most of all in the magnets Fe and FeSn, at 1.7 and 2.6 times the measured."}, "notes": ["These are the figures of the magnetic order that is given, and can change much with that order.", "The remaining notes are on the crystal's structure and ground state.", "A real form can lie above another if it is made at high pressure or temperature. DFT can also misrank two forms, as r²SCAN puts rutile above anatase, and hcp Co above bcc.", "r²SCAN+rVV10 can give a metal moments that are too large, or that the real one lacks, and can choose the wrong order."], "caution": "Some of these results are doubtful; see the notes after them.", "values": {"plasma_frequency_eV": null, "rms_fermi_velocity_1e5_m_per_s": null, "resistivity_times_mean_free_path_1e-16_ohm_m2": null}, "structure": {"cell": {"a": 4.54, "c": 23.213}, "sites": [["Sr", "4e", 0, 0, 0.1147], ["Mn", "4d", 0, 0.5, 0.25], ["Bi", "4c", 0, 0.5, 0], ["Bi", "4e", 0, 0, 0.3243]], "relaxed_in": "r²SCAN+rVV10", "starting_structure": "a measured one from the Crystallography Open Database"}, "ground_state": {"method": "r²SCAN+rVV10", "program": "dft", "energy_above_hull_meV_per_atom": 12, "magnetic_order": "antiferromagnetic"}, "notes_on_the_results": {"notes": ["The sums over the Fermi surface are at 300 K, without spin–orbit coupling. The plasma frequency is Drude's, unscreened. All electrons are taken to have one mean free path λ, which isn't calculated. Correlations that make electrons heavier are left out. The figures below failed a check, so they are only a guide, and aren't given as values.", "The plasma frequency is 4.23 eV in the ab plane and 0.30 along c, with a root mean square of 3.46. The root-mean-square velocity is 7.67 × 10⁵ m/s. On their own k-mesh, these sums have 0.23 states per eV and atom at the Fermi level.", "The resistivity times λ is 34.1 × 10⁻¹⁶ Ω m² in the ab plane and 482 along c, with a harmonic mean of 49.5.", "These figures aren't settled: between the two densest k-meshes that were used, the lowest, the middle and the highest plasma frequency differ by 0.06, 0.29 and 0.29 eV, and their root mean square by 7%.", "A check of the slopes at some points suggests that the interpolation makes the plasma frequency about 5% too low.", "The remaining notes are on the crystal's structure and ground state.", "The crystal lies 12 meV per atom above another structure of this formula, one from the Materials Project in space group I4/mmm too but with its atoms arranged differently."]}, "run_times": {"this_property": ["r²SCAN+rVV10 single point with band energies, 30 runs (8 atoms, 512 k-points, spin-polarised): from 22 s (bands at 45 k-points) to 2.8 min (bands at 1,008 k-points) on 16 vCPUs (AMD EPYC), summing to 40 min.", "BoltzTraP2, band interpolation and Boltzmann transport, 5 runs (8 atoms, 8 bands): from 5 s (45 irreducible k-points) to 26 s (1,624 irreducible k-points) on 4 vCPUs (AMD EPYC), summing to 62 s.", "BoltzTraP2, band interpolation and Boltzmann transport, 2 runs (8 atoms, 8 bands): 1.9 min (4,645 irreducible k-points) and 15 min (13,107 irreducible k-points) on 32 vCPUs.", "Together these used 20 vCPU-hours."]}}